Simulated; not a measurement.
{"formula": "Dy2SiAt2", "space_group": "R-3m", "property": "effective masses", "method": {"name": "r²SCAN+rVV10 without spin–orbit coupling or phonons, as the bare bands' conductivity masses, averaged over each edge's carriers at 300 K", "program": "Our DFT code and BoltzTraP2 26.3.1", "known_error": "We have no test with 4f electrons in the core, and in our tests on two lead chalcogenides, of whose gaps spin–orbit coupling takes much, masses without it were about four times the measured ones or more."}, "notes": ["A carrier's mass is the harmonic mean over directions.", "The distance to the next band is the least at one k-point, among the states within 0.1 eV of the edge.", "Spin–orbit coupling on its heavy atoms can change the masses markedly.", "Real 4f levels, which are left out, can lie within the gap, and then take the place of a band edge.", "Spin–orbit coupling splits a degenerate valence top, and can make the holes' density-of-states mass lighter.", "Coordinates of k are in the reciprocal axes of the conventional cell.", "The remaining notes are on the crystal's structure and ground state.", "Nearly all the compounds of At from which the hull is built are copies of like elements' compounds, so a missing competing phase is likelier than usual.", "Dy is calculated as trivalent, with its 4f electrons held in the core, so their moment and levels are left out. Its PAW file is pslibrary's, regenerated with an added f projector that was set by agreement with VASP.", "Spin–orbit coupling, left out unless a result names it, is strong in At. In our r²SCAN tests it raised four astatides' formation energies by 0.2 eV per At atom, lowered KAtF₄'s by as much, and narrowed the astatides' gaps by up to 0.9 eV."], "caution": "Some of these results are doubtful; see the notes after them.", "structure": {"cell": {"a": 4.228, "c": 32.325}, "sites": [["Dy", "6c", 0, 0, 0.3807], ["Si", "3a", 0, 0, 0], ["At", "6c", 0, 0, 0.2208]], "relaxed_in": "r²SCAN+rVV10", "starting_structure": "a guess, made by putting other elements into another crystal's structure, with its cell estimated from like compounds, by learned potentials and a fit to DFT's volumes"}, "values": {"electron_mass_mₑ": 0.31, "electron_masses_by_direction_mₑ": {"in the ab plane": 0.21, "along c": 5.5}, "electron_density_of_states_mass_mₑ": 1.5, "effective_density_of_conduction_states_at_300_K_per_cm3": 4.8e+19, "conduction_bottom_at": "zone-boundary point k = (0.5, 0, 0.5)", "distance_to_the_next_conduction_band_eV": 2.62, "hole_mass_mₑ": 0.67, "hole_masses_by_direction_mₑ": {"in the ab plane": 0.47, "along c": 4.2}, "hole_density_of_states_mass_mₑ": 1.4, "effective_density_of_valence_states_at_300_K_per_cm3": 4.1e+19, "valence_top_at": "Γ", "distance_to_the_next_valence_band_eV": 0.0}, "ground_state": {"method": "r²SCAN+rVV10", "program": "our DFT code", "energy_above_hull_meV_per_atom": 0, "magnetic_order_without_4f_moments": "none"}, "notes_on_the_results": {"notes": ["Two bands meet at the valence top, to within 5 meV.", "Spin–orbit coupling, which is left out, may take much of so narrow a gap or invert it, which would make these masses false.", "The remaining notes are on the crystal's structure and ground state.", "A further run in VASP shows that spin–orbit coupling may open, close or invert a gap in the ground state.", "In r²SCAN+rVV10, a gap as narrow as this crystal's is often half the real one, or less."]}, "run_times": {"this_property": ["Our DFT code, r²SCAN+rVV10 single point with band energies (5 atoms, 169 k-points, bands at 48 k-points): 30 s on 4 vCPUs (Intel Xeon).", "Our DFT code, r²SCAN+rVV10 single point with band energies, 5 runs (5 atoms, 169 k-points): from 9 s (bands at 197 k-points) to 24 s (bands at 320 k-points) on 16 vCPUs (Intel Xeon), summing to 88 s.", "BoltzTraP2, band interpolation and Boltzmann transport (5 atoms, 3 bands, 720 irreducible k-points): 40 s on 4 vCPUs (AMD EPYC).", "Together these used 28 vCPU-minutes."]}}